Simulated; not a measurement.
{"material": "amorphous Al₆₃P₃₀Si₇ oxide", "nominal_atomic_percent": {"Al": 22.22, "O": 64.73, "P": 10.58, "Si": 2.47}, "how_its_cells_were_made": "The learned potential PET-MAD-S 1.6 cooled 6 melts of about 100 atoms (starting temperature 3600 to 4100 K) at 79 to 90 K/ps, with its pressure corrected to DFT's, to 45% of their starting temperature, and then to 300 K in a few ps. VASP, in r²SCAN+rVV10 without spin, then relaxed each glass's atoms and volume at 0 K. Springs kept the hot anions from pairing. So fast a quench leaves more disorder than a real glass has, and the composition may really crystallise or unmix.", "cell": "Number 5 of 6. One cell's values scatter about the glass's.", "atoms_in_the_cell": {"Al": 21, "O": 63, "P": 11, "Si": 2}, "structure": {"method": "A learned potential's quench, last relaxed in r²SCAN+rVV10 by our DFT code.", "cubic_cell_side_angstrom": 10.294, "positions_angstrom": {"Al": [[9.72, 3.47, 9.36], [2.05, 6.92, 7.63], [0.45, 8.91, 0.46], [5.53, 0.34, 1.67], [0.52, 4.05, 6.96], [6.45, 3.97, 5.2], [2.84, 9.87, 3.77], [2.81, 3.17, 8.98], [2.24, 3.42, 1.53], [4.14, 8.02, 6.43], [7.41, 7.59, 6.64], [6.35, 10.16, 7.15], [0.63, 1.27, 5.78], [7.36, 8.52, 3.28], [0.06, 6.93, 5.85], [3.69, 8.58, 9.67], [6.97, 3.15, 2.66], [5.38, 3.9, 0.32], [2.02, 4.06, 4.36], [8.03, 5.69, 1.08], [8.41, 5.44, 8.11]], "O": [[5.65, 4.88, 6.41], [7.22, 2.63, 6.0], [0.42, 8.05, 7.46], [6.21, 2.73, 9.57], [7.1, 0.18, 5.61], [1.05, 0.21, 4.17], [10.28, 8.38, 4.68], [6.94, 0.69, 0.59], [1.12, 3.39, 8.52], [9.74, 9.36, 9.39], [0.97, 3.1, 5.56], [2.64, 8.2, 3.32], [3.15, 7.38, 0.55], [3.34, 4.33, 5.57], [2.19, 1.51, 1.23], [0.65, 7.2, 0.52], [7.58, 4.75, 4.12], [5.84, 8.48, 6.77], [7.2, 1.67, 3.71], [2.25, 5.8, 3.86], [2.18, 7.55, 5.7], [8.38, 8.96, 7.34], [3.58, 3.53, 0.26], [5.28, 5.53, 9.8], [5.5, 3.52, 3.83], [1.98, 5.98, 9.16], [9.19, 3.94, 7.62], [2.35, 1.17, 6.44], [7.21, 7.01, 0.25], [9.45, 5.12, 1.98], [8.8, 6.48, 6.76], [2.87, 1.41, 9.1], [0.82, 3.54, 2.95], [3.69, 9.7, 5.38], [4.17, 10.23, 0.35], [6.88, 6.48, 8.17], [1.97, 9.66, 10.17], [8.65, 2.11, 9.69], [7.5, 7.44, 4.81], [3.11, 3.18, 3.13], [8.74, 2.78, 2.24], [3.8, 6.22, 7.21], [0.45, 9.29, 2.17], [3.96, 3.8, 7.87], [8.03, 6.95, 2.57], [5.4, 2.18, 1.94], [1.04, 5.69, 6.76], [0.36, 3.33, 0.67], [8.72, 9.73, 3.41], [0.06, 0.24, 7.21], [4.73, 0.64, 7.25], [5.35, 8.06, 9.41], [7.1, 0.68, 8.44], [6.72, 4.43, 1.42], [3.96, 0.66, 2.99], [9.84, 5.93, 4.49], [3.14, 8.39, 7.98], [9.25, 1.45, 5.18], [4.34, 7.11, 4.8], [2.04, 5.25, 1.28], [4.35, 1.83, 5.1], [8.77, 5.03, 9.78], [6.04, 9.25, 2.55]], "P": [[2.87, 7.08, 4.36], [2.77, 0.68, 0.12], [10.2, 9.43, 3.61], [7.74, 1.48, 5.12], [9.81, 9.27, 7.85], [4.16, 4.79, 6.73], [3.77, 0.82, 6.1], [6.12, 6.77, 9.53], [7.22, 1.57, 9.67], [9.91, 3.69, 2.01], [1.97, 6.41, 0.34]], "Si": [[8.35, 6.16, 4.0], [4.45, 2.27, 3.41]]}}, "density": {"method": "The volume that VASP's r²SCAN+rVV10 gave after the learned potential's quench.", "known_error": "It was 4% from the measured density (root mean square) in 45 oxide glasses and dense films.", "g_per_cm3": 3.0}, "thermal_conductivity": {"method": "Calculated by the harmonic theory of Allen and Feldman, in r²SCAN+rVV10 without spin, by our plane-wave PAW DFT code. That relaxed the cell's atoms again at its volume, to 0.003 eV/Å, and found its force constants by perturbation theory, at 500 eV and Γ. They were interpolated to 4×4×4 wavevectors, with the long-ranged forces of the Born charges. A mode's diffusivity sums its couplings to the others by the heat flux, and we gave that sum's delta function a Gaussian's standard deviation of 1.6 meV, which is four spacings of the lower half of the modes. The modes have Bose–Einstein statistics, and the structure is frozen at every temperature. Anharmonicity, the long free paths of sound waves, any electrons' heat and a film's interfaces are left out.", "known_error": "It usually reads low, and it failed its check on films. For about 55 bulk oxide glasses at room temperature, it gave a median 0.8 of the measured value, and 0.65 to 1.1 for eight in ten. About a quarter of those were measured as diffusivities, which we multiplied by our own heat capacities. For 19 oxide and nitride films the median was 0.8 too, but that range was 0.5 to 1.6, and it predicted the changes between one laboratory's films no better than assuming none. In–Zn and In–Ga–Zn oxides read 0.45 to 0.75, and no oxide of Hf or Zr could be checked. Other temperatures are nearly unchecked, and the cold values can be much lower still, as Si₃N₄'s was at 100 K.", "at_300_k_w_per_m_k": 1.09, "along_x_y_and_z_at_300_k_w_per_m_k": [1.11, 1.06, 1.09], "by_temperature_w_per_m_k": {"100 K": 0.475, "150 K": 0.704, "200 K": 0.873, "250 K": 0.996, "300 K": 1.09, "400 K": 1.21, "500 K": 1.28, "600 K": 1.32}}, "dielectric_response": {"method": "Perturbation theory in r²SCAN+rVV10 by our DFT code, on a shifted 2×2×2 mesh, with the ions' part from the harmonic modes at Γ. One soft mode can dominate that part in a cell.", "known_error": "These weren't themselves checked against measurements. In 356 oxide cells both constants were a median 2% above those of a method in VASP, whose static constant erred by about 25% against measured oxides. That one was 1.6 to 1.8 times too high for five of nine films with much La or Zr, and only 0.4 to 0.6 of the four highest measured constants, those of Nb₂O₅, SrTa₂O₆, LaLuO₃ and a bismuth borate.", "electronic_dielectric_constant": 2.61, "static_dielectric_constant": 7.57, "mean_born_charges_e": {"Al": 2.91, "O": -1.69, "P": 3.49, "Si": 3.36}}, "run_times": ["r²SCAN+rVV10 relaxation, perturbation theory with a field and Allen–Feldman sums in our DFT code (97 atoms): 371 s on 16 vCPUs (AMD EPYC)."]}